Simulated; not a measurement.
{"formula": "Zr5VSb2", "space_group": "I4/mcm", "property": "electric field gradients and quadrupole couplings", "method": {"name": "r²SCAN", "program": "dft", "known_error": "In our tests on 74 crystals, none a known magnet or with a U, 83 quadrupole couplings lay typically 10% from the measured ones, but small ones can be far off, and in four salts with nearly degenerate d orbitals Fe's Mössbauer splittings were mostly 1.6 to 3 times too large."}, "notes": ["The gradients are for atoms at rest. Vzz is the tensor's principal value of largest size. A coupling is the size of eQVzz/h, for the isotope's tabulated quadrupole moment Q (Stone, IAEA, INDC(NDS)-0833, 2021). A site's number counts its element's sites in the structure's order.", "Spin–orbit coupling is left out, which can move the gradients at and beside Sb. In our tests it moved some heavy elements' by next to nothing, and Bi's in Bi₂Se₃ by over half.", "The gradients are those of the magnetic state, whose order, uneven filling of the orbitals or slight distortion can give a site a gradient or an asymmetry that the structure's symmetry forbids. Where it makes a site's atoms differ, the largest is given. An NQR line leaves out the hyperfine field of that order, which would split it."], "caution": "Some of these results are doubtful; see the notes after them.", "values": {"sites": {"Zr1": {"Vzz_1e21_V_per_m2": 5.01, "asymmetry": 0.0, "isotope": "91Zr", "quadrupole_coupling_size_MHz": 21.3, "highest_NQR_line_MHz": 6.4}, "Zr2": {"Vzz_1e21_V_per_m2": 3.63, "asymmetry": 0.54, "isotope": "91Zr", "quadrupole_coupling_size_MHz": 15.4, "highest_NQR_line_MHz": 4.41}, "V": {"Vzz_1e21_V_per_m2": -1.37, "asymmetry": 0.0, "isotope": "51V", "quadrupole_coupling_size_MHz": 1.72, "highest_NQR_line_MHz": 0.368}, "Sb": {"Vzz_1e21_V_per_m2": -13.2, "asymmetry": 1.0, "isotope": "121Sb", "quadrupole_coupling_size_MHz": 174, "highest_NQR_line_MHz": 46.0}}}, "structure": {"cell": {"a": 11.167, "c": 5.581}, "sites": [["Zr", "4b", 0, 0.5, 0.25], ["Zr", "16k", 0.0752, 0.2071, 0], ["V", "4a", 0, 0, 0.25], ["Sb", "8h", 0.1621, 0.6621, 0]], "relaxed_in": "r²SCAN", "starting_structure": "a calculated one, made by putting other elements into a structure from the Materials Project or the Crystallography Open Database and relaxing it with the learned potential PET-OMat"}, "ground_state": {"method": "r²SCAN", "program": "dft", "energy_above_hull_meV_per_atom": 6, "magnetic_order": "antiferromagnetic"}, "notes_on_the_results": {"notes": ["By Löwdin's projections, Sb's p orbital along the axis of Vzz holds 1.30 electrons, and the two across it 1.25 each on average. These counts move charge from anions to cations, so they compare only between sites with like neighbours, and to about 0.03 electron. In our tests an imbalance of under 0.2 electron followed the gradient poorly.", "At Zr1, Zr2 and V, a coarser mesh of k-points may change the gradient by up to a quarter, or by 0.04 × 10²¹ V/m² where it is small.", "Where the asymmetry is near 1, Vzz's sign and axis say little.", "The remaining notes are on the crystal's structure and ground state.", "DFT often gives a metal weak moments that the real one lacks, so this one's may not be real."]}, "run_times": {"this_property": ["r²SCAN single point with electric field gradients, 2 runs (16 atoms, spin-polarised): 2.6 min (320 k-points) and 3.0 min (648 k-points) on 16 vCPUs (AMD EPYC).", "r²SCAN single point (16 atoms, 320 k-points, spin-polarised): 3.1 min on 16 vCPUs (AMD EPYC).", "Together these used 2.3 vCPU-hours."]}}